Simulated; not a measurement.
{"formula": "ZnP4", "space_group": "P4_12_12", "property": "point defect", "of": {"defect": "interstitial H"}, "method": {"name": "r²SCAN supercell at one k-point, searched from several starting structures in PBEsol, corrected for its size, and set against HSE06's band edges", "program": "VASP 6.6.1, with our DFT code for the band edges and the permittivity, and pydefect 0.10.1 for the correction"}, "notes": ["Charges from +1 to −1 were calculated, in a supercell of 80 atoms whose images lie 10.0 Å apart. There, at one mean-value k-point, away from Γ, VASP relaxed 13 defect structures with PBEsol, and then, with r²SCAN, the best at each charge that the defect held. A relaxation stops, often at its first step in the second functional, once it is predicted to gain under 4 meV more in the first or 8 meV in the second, and that gain is counted. One that runs out of steps may have up to 50 meV left. The size correction (after Kumagai and Oba) uses a static permittivity of 18 to 76 by axis.", "H₂ is taken as no richer than at 1000 K and 1 bar, and all else is at 0 K.", "Only its likeliest places were calculated, so a lower one may have been missed. Only the nearest neighbours are listed, so longer bonds may be left out.", "The remaining notes are on the crystal's structure and ground state.", "The gap in r²SCAN is typically 20 to 30% too narrow, by our tests."], "values": {"host_band_gap_eV": 1.55, "stable_charges": [1, -1], "transition_levels": [{"charges": "+1/-1", "above_valence_band_eV": 1.1, "below_conduction_band_eV": 0.46}], "formation_energy_with_fermi_level_at_valence_band_top_eV": {"+1": 0.51, "-1": 2.7}, "formation_energy_with_fermi_level_in_mid_gap_eV": 1.29, "growth_for_these_energies": {"favours_the_defect": "most", "chemical_potentials_from_elements_at_0_K_eV": {"H": -0.71}, "in_equilibrium_with": ["H₂ gas at 1000 K and 1 bar"]}}, "structure": {"cell": {"a": 5.021, "c": 14.531}, "sites": [["Zn", "4a", 0.1969, 0.1969, 0], ["P", "8b", 0.0122, 0.8988, 0.1251], ["P", "8b", 0.0748, 0.6813, 0.799]], "relaxed_in": "r²SCAN", "starting_structure": "a calculated one from the Materials Project"}, "ground_state": {"method": "r²SCAN", "program": "our DFT code", "energy_above_hull_meV_per_atom": 49, "magnetic_order": "none"}, "notes_on_the_results": {"notes": ["Aligned by the mean electrostatic potential, HSE06's valence-band top lies 0.26 eV below r²SCAN's, and its conduction-band bottom 0.14 eV above r²SCAN's, whose gap is 1.15 eV with the supercell's settings. Unless it is said below, a deep level stays put while those edges move, so its depth changes by that edge's shift.", "The level (+1/−1) takes more than one electron at once (negative U), and there the charge 0 lies 0.45 eV higher by a hydrogen-like estimate.", "At a charge of +1, it has 1 P at 1.43 Å. At a charge of −1, it has 1 P at 1.42 Å.", "H is bonded at −1 as it is at +1, so it isn't a hydride there, and the two electrons are on the host."], "on_the_method": {"known_error": "This sort of defect wasn't checked systematically, but donors' levels deeper than 0.1 eV were 0.4 eV from measured ones on average, and anion vacancies' 0.6 eV; formation energies were 0.5 eV off for Schottky and Frenkel pairs, nearly all in halides, and a like calculation of neutral oxygen vacancies was 0.8 eV off."}}, "run_times": {"this_property": ["Our DFT code, r²SCAN single point (20 atoms, 32 k-points): 12 s on 4 vCPUs (AMD EPYC).", "Our DFT code, HSE06 single point with band energies (20 atoms, 50 k-points, bands at 4 k-points): 4.1 min on 16 vCPUs (AMD EPYC).", "Our DFT code, r²SCAN single point with band energies (20 atoms, 50 k-points, bands at 4 k-points): 13 s on 4 vCPUs (AMD EPYC).", "Our DFT code, r²SCAN DFPT Γ-point phonons, permittivity and Born charges with their ground state (20 atoms, 72 k-points, further k-points of its own for the field's response): 92 s on 16 vCPUs (AMD EPYC).", "Our DFT code, r²SCAN DFPT Γ-point phonons with their ground state (20 atoms, 256 k-points): 2.6 min on 16 vCPUs (AMD EPYC).", "pydefect, finite-size charge corrections, 13 runs: 2 to 4 s each on 4 vCPUs (AMD EPYC), summing to 40 s.", "Its runs, timed or not, include those on the perfect crystal, and any on an element, but not those behind its hull of competing phases."]}}